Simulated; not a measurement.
{"formula": "LiTl2V3F12", "space_group": "R-3m", "property": "band gap", "method": {"name": "HSE06, without phonons or spin–orbit coupling, but for the values that name the coupling", "program": "dft", "known_error": "In our tests on 44 magnetic insulators of 3d metals, HSE06 missed the measured gap, mostly an edge of absorption, by 0.7 eV on average, and was usually too wide."}, "notes": ["Excitations within a partly filled d shell can absorb light far below this gap.", "That is with the moments along c, and is only an estimate, since a magnet's band edges may be other states in the two methods.", "Coordinates of k are in the reciprocal axes of the conventional cell.", "The remaining notes are on the crystal's structure and ground state.", "r²SCAN+U can choose the wrong magnetic order, or give one to a crystal that really has none."], "caution": "The crystal's structure or ground state is in some doubt; see the notes after the results.", "structure": {"cell": {"a": 7.364, "c": 17.466}, "sites": [["Li", "3a", 0, 0, 0], ["Tl", "6c", 0, 0, 0.3475], ["V", "9d", 0.5, 0, 0.5], ["F", "18h", 0.1275, 0.8725, 0.1886], ["F", "18h", 0.1353, 0.8647, 0.9386]], "relaxed_in": "r²SCAN+U (U = 1 eV on V)", "starting_structure": "a calculated one from the Alexandria database"}, "values": {"band_gap_eV": 3.1, "gap_type": "direct", "valence_top_at": "zone-boundary point k = (0, 0, 1.5)", "conduction_bottom_at": "zone-boundary point k = (0, 0, 1.5)", "least_direct_gap_eV": 3.1, "band_gap_with_spin_orbit_eV": 3.1, "sizes_of_the_largest_moments_within_atomic_spheres_μB": {"V": 1.51}}, "ground_state": {"method": "r²SCAN+U", "program": "dft", "energy_above_hull_meV_per_atom": 23, "band_gap_eV": 1.28, "band_gap_with_spin_orbit_eV": 1.28, "magnetic_order": "ferromagnetic", "kind_of_order_is_decided_in_this_method": false}, "notes_on_the_results": {"notes": ["Both edges belong to the majority spin.", "Spin–orbit coupling doesn't change the gap in r²SCAN+U on this structure, and so is taken not to change HSE06's.", "The remaining notes are on the crystal's structure and ground state.", "The magnetic order is undecided, since the lowest states are too close to rank with confidence.", "The gap depends on the order: in r²SCAN+U and on the same k-points, another state, with a net moment of 2.0 μB per formula unit, has a gap that is 0.27 eV wider."]}, "run_times": {"this_property": ["HSE06 single point with band energies (18 atoms, 3×3×3 k-mesh, bands at 3 k-points, spin-polarised): 43 s on 16 vCPUs (Intel Xeon)."]}}